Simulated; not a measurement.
{"formula": "Nb2SnC", "space_group": "P6_3/mmc", "property": "electron–phonon coupling and superconductivity", "method": {"name": "Harmonic phonons and their coupling to the electrons by linear response in r²SCAN, without spin–orbit coupling, and then the isotropic Eliashberg equations, with an assumed μ* of 0.13, the conventional value (arXiv:cond-mat/9604124), which we take at the phonons' root mean square energy", "program": "dft", "known_error": "In our tests on 39 superconductors it gave 0.3 to 5.5 times the measured transition temperature, and typically 1.3 times, on 20 its λ was typically 1.5 times the value inferred from experiment, and a few metals that hardly superconduct, or don't, got transitions of up to 12 K."}, "notes": ["The mesh of phonons stands for a supercell 13 Å wide. The electrons' smearing of 0.4 eV, with which the phonons were calculated, can hide a weak charge-density wave. For the sums over the Fermi surface, the phonons and their coupling were interpolated onto a much denser mesh.", "Our own script gets the gap at 0 K, which is Δ and not 2Δ, from the isotropic transition by Mitrović's fit, the coherence length from that gap, and the penetration depth from λ and the plasma energy, as means over directions for a crystal without defects."], "structure": {"cell": {"a": 3.265, "c": 13.789}, "sites": [["Nb", "4f", "1/3", "2/3", 0.5824], ["Sn", "2c", "1/3", "2/3", 0.25], ["C", "2a", 0, 0, 0]], "relaxed_in": "r²SCAN", "starting_structure": "a calculated one from the Materials Project"}, "values": {"electron_phonon_coupling_lambda": 0.47, "lambda_by_the_element_that_moves": {"Nb": 0.27, "Sn": 0.12, "C": 0.08}, "three_lowest_branches_share_of_lambda_percent": 14, "most_strongly_coupled_share_of_the_zone_that_gives_half_of_lambda_percent": 47, "superconducting_temperature_K": 1.1, "superconducting_temperature_at_other_mu_star_K": {"0.10": 2.1, "0.16": 0.53}, "superconducting_temperature_anisotropic_K": 1.4, "superconducting_temperature_by_mcmillans_formula_K": 1.3, "superconducting_temperature_by_allen_and_dynes_formula_K": 1.4, "superconducting_gap_meV": 0.17, "gap_spread_percent": 55, "london_penetration_depth_nm": 43, "coherence_length_nm": 570, "sommerfeld_coefficient_with_phonon_enhancement_mJ_per_K2_per_mol_of_formula_units": 5.5, "states_of_both_spins_at_fermi_level_per_eV_per_atom": 0.4, "plasma_energy_eV": 5.5, "root_mean_square_fermi_speed_1e6_m_per_s": 0.68, "coupling_weighted_logarithmic_mean_phonon_energy_meV": 23, "coupling_weighted_root_mean_square_phonon_energy_meV": 34, "lambda_times_mean_square_phonon_energy_meV2": 530, "phonon_energy_below_which_half_of_lambda_lies_meV": 21, "highest_phonon_energy_meV": 77}, "measured": ["Measured: Sommerfeld coefficient 0.787 mJ/(K²·mol of atoms) (MAX phase, low-temperature heat capacity).", "Measured: superconducting temperature 7.8 K."], "ground_state": {"method": "r²SCAN", "program": "dft", "energy_above_hull_meV_per_atom": 0, "magnetic_order": "none"}, "notes_on_the_results": {"notes": ["The anisotropic transition temperature is from equations that let the gap vary over the Fermi surface, and follow the density of states away from the Fermi level. At a quarter of that temperature, the middle 90% of the states at the Fermi level have gaps of 0.14 to 0.25 meV, a spread of 55% of their mean.", "With an eighth of the points on the mesh for the Fermi surface, λ comes out 2% higher, and the transition 0.1 K higher. The full mesh's density of states is within 3% of the converged one. The phonons' own mesh wasn't refined. At q = (0, 0, 0.5) and q = (0.5, 0, 0.5) in the reciprocal axes of the cell that is given, where a distortion would double the primitive cell, the phonons are merely interpolated, so an instability there could be missed."]}, "run_times": {"this_property": ["r²SCAN single point, 2 runs (8 atoms): 3 s (98 k-points) and 12 s (900 k-points) on 4 vCPUs.", "r²SCAN relaxation (8 atoms, 432 k-points, 4 steps): 9 s on 4 vCPUs (Intel Xeon 6975P-C).", "r²SCAN DFPT electron–phonon coupling with its ground state, Boltzmann resistivity and Eliashberg equations (8 atoms, 432 k-points, 16-point q-mesh, 8,192-point fine k- and q-mesh): 31 min on 60 vCPUs (Intel Xeon).", "Together these used 31 vCPU-hours."]}}